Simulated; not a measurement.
{"formula": "C4H2F2N2O3", "space_group": "P2_12_12_1", "property": "effective masses", "method": {"name": "r²SCAN+rVV10 without spin–orbit coupling or phonons, as the bare bands' conductivity masses, averaged over each edge's carriers at 300 K", "program": "The DFT code and BoltzTraP2 26.3.1"}, "notes": ["A carrier's mass is the harmonic mean over directions.", "The distance to the next band is the least at one k-point, among the states within 0.1 eV of the edge.", "A density-of-states mass gives the effective density of states at 300 K, and can lie under the conductivity mass where a band isn't parabolic.", "Coordinates of k are in the reciprocal axes of the conventional cell.", "The remaining notes are on the crystal's structure and ground state.", "In a crystal of molecules, the gap in r²SCAN+rVV10 was typically 35 to 45% narrower than by G₀W₀ in our tests."], "caution": "Some of these results are doubtful; see the notes after them.", "values": {"electron_mass_mₑ": 11, "electron_masses_by_direction_mₑ": {"along a": 5.8, "along b": 16, "along c": 33}, "electron_density_of_states_mass_mₑ": 13, "effective_density_of_conduction_states_at_300_K_per_cm3": 1.2e+21, "conduction_bottom_at": "near k = (0, 0.33, 0)", "distance_to_the_next_conduction_band_eV": 0.0, "hole_mass_mₑ": 10, "hole_masses_by_direction_mₑ": {"along c": 7.3, "along b": 8.0, "along a": 28}, "hole_density_of_states_mass_mₑ": 8.6, "effective_density_of_valence_states_at_300_K_per_cm3": 6.4e+20, "valence_top_at": "Γ", "distance_to_the_next_valence_band_eV": 0.0}, "structure": {"cell": {"a": 6.437, "b": 7.722, "c": 10.728}, "sites": [["C", "4a", 0.001, 0.1627, 0.0757], ["C", "4a", 0.1514, 0.2028, 0.1825], ["C", "4a", 0.1519, 0.9079, 0.6893], ["C", "4a", 0.1786, 0.884, 0.0507], ["H", "4a", 0.0494, 0.1512, 0.6444], ["H", "4a", 0.0961, 0.454, 0.5281], ["O", "4a", 0.0025, 0.8622, 0.7497], ["O", "4a", 0.1317, 0.7661, 0.454], ["O", "4a", 0.1827, 0.7427, 0.0012], ["N", "4a", 0.019, 1.0001, 0.0281], ["N", "4a", 0.1668, 0.0638, 0.6315], ["F", "4a", 0.0425, 0.1667, 0.2893], ["F", "4a", 0.1996, 0.3712, 0.1851]], "relaxed_in": "r²SCAN+rVV10", "starting_structure": "a measured one from the Crystallography Open Database"}, "ground_state": {"method": "r²SCAN+rVV10", "program": "dft", "energy_above_hull_meV_per_atom": 155, "magnetic_order": "none"}, "notes_on_the_results": {"notes": ["The remaining notes are on the crystal's structure and ground state.", "Its volume ends 7% smaller than in the measured structure from which it began. The calculation leaves out thermal and zero-point expansion."], "on_the_method": {"known_error": "We have no test on crystals of molecules or on bands as narrow as its electrons' and holes', whose masses depend strongly on the functional, and whose real carriers often hop as small polarons."}}, "run_times": {"this_property": ["r²SCAN+rVV10 single point with band energies, 6 runs (52 atoms, 24 k-points): from 16 s (bands at 2 k-points) to 4.2 min (bands at 320 k-points) on 16 vCPUs, summing to 13 min.", "BoltzTraP2, band interpolation and Boltzmann transport (52 atoms, 8 bands, 248 irreducible k-points): 4 s on 4 vCPUs (AMD EPYC).", "Together these used 3.4 vCPU-hours."]}}